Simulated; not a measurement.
{"capacitor": "A film of wurtzite Al₀.₆₇Sc₀.₃₃N (0001), 10 cation planes thick, at the polar bulk's lattice, between Pt(111) electrodes", "model": "It's a periodic stack at 0 K, which starts as one domain with abrupt, coherent interfaces, though the search may move their outermost anions. One slab of the electrode joins the film's top to the next image's bottom, which shorts the capacitor. The cell's area is 27.6 Å², each plane has 3 of the film's cations, and the electrodes are strained onto it. The alloy is one ordered arrangement, with the same composition in every layer, and its rarer cations in zigzag chains of neighbours across the film, so its gap can differ from a random alloy's. Unless a change is named, the film starts stoichiometric, in whole bilayers. Polarisation is counted from the flat, layered form's, so it points to the metal-polar face.", "method": "Plane-wave PAW DFT in VASP 6.6.1 at 520 eV, with 6 irreducible k-points, Gaussian smearing of 0.15 eV and no spin. For each face the learned potential PET-MAD proposed structures, from a basin-hopping search of the registry and the outermost atoms' places, at one orientation of the electrode. Where it found several low ones, they were ranked by three DFT steps each, in a film of 6 cation planes whose middle was held as in the bulk. The whole stack's atoms and its third cell vector were then relaxed in r²SCAN+rVV10, with PET-MAD proposing the steps. Every other method is a single point on that structure. A barrier is the distance from the Fermi level to the film's band edge, extrapolated to its outermost cations along the straight line of the electrostatic potential at its middle's atoms, whose slope is the field. In a polar (001) fluorite that line is fitted with a tail from each face, which falls to 31% a plane, so its field is the one that the middle would have without the faces' distortions. r²SCAN+rVV10's edges are those of a crystal that repeats the film's middle, on a Γ-centred mesh and without spin–orbit coupling. Each other method's edges are those, moved by its difference from r²SCAN+rVV10 in the bulk. r²SCAN+rVV10, PBEsol, LDA and RPBE, whose gaps are too small, are each self-consistent in the whole stack, as is TASK, whose gap is wider. The values with HSE06's edges keep r²SCAN+rVV10's potential and Fermi level in the stack. The polarisation is the Berry phase of the crystal that repeats the middle, and the displacement field adds the electrons' response to the film's field, by PBEsol's optical permittivity. A layer's offset is null where it lacks a fifth or more of the bulk's anions. A contact is a pair within 1.2 times the sum of its covalent radii, and isn't a bond where anions lie between two metals.", "known_errors": "These ideal interfaces miss our marks against measured ones, which are rough, oxidised and full of defects. Our 52 barriers with HSE06's edges are a mean of 0.6 eV (28%) off, counting three that we couldn't calculate as wholly wrong, and their changes between electrodes 0.47 eV (94%), with 71% of signs right. In GaN the Fermi level always came out too near the valence band, by up to 1.2 eV. In our own tests, HSE06 in the whole stack differed from its edges alone by a mean of 0.15 eV, and by up to 0.7 (25%). An electrode twice as thick moved two stacks' barriers by up to 0.07 eV (3%), and Quantum ESPRESSO matched VASP's PBEsol barriers to a mean of 0.01 eV (under 1%). The barriers' changes on switching also miss our mark. Eight are a mean of 0.7 eV (130%) from measured ones, which is worse than guessing no change. SrRuO₃'s screening length on BaTiO₃ is 2.1 and 3.4 times two measured ones. An electrode twice as thick moved two stacks' changes by 0.05 eV (14 and 10%). Faces of nearly the same energy can have very different barriers, and the search can miss a lower one. Between HfO₂, Hf₀.₅Zr₀.₅O₂ and ZrO₂ on one electrode, beyond the usual shift between those films, 30% of the barriers differed by over 0.25 eV (14% of their mean), and the worst by 2.5 eV, which can reverse the change on switching. So such a difference may come from the face that was found, and not from the film or electrode.", "numerical_checks": "The relaxation took 4 DFT points, and left a largest force of 0.019 eV/Å. A single point with spin ended with moments of up to 0.20 µB, on Pt, and an energy 0.010 eV a cell lower. A finer k-mesh moves PBEsol's barriers by up to 0.015 eV (0.5% of its gap), and the voltage across the film from 0.301 to 0.300 V (by 1%). Spin moves r²SCAN+rVV10's barriers by up to 0.008 eV (0.2% of its gap), and the voltage across the film from 0.317 to 0.320 V (by 1%).", "the_film's_bulk": {"lattice": "stress-free", "atoms_in_its_cell": 12, "that_cell's_r²SCAN+rVV10_edges_A": [5.636, 5.657, 4.96], "angles_deg": [90.0, 90.0, 119.9], "gaps_eV": {"r²SCAN+rVV10": 3.28, "PBEsol": 2.8, "LDA": 2.75, "RPBE": 2.94, "TASK": 3.93, "HSE06": 4.2}, "the_polar_phase's_r²SCAN+rVV10_polarisation_across_the_film_uC_per_cm2": 106.3, "its_PBEsol_optical_permittivity": 5.7}, "the_electrodes": {"crystal": "fcc Pt", "face": "Pt(111)", "r²SCAN+rVV10_bulk_a_b_c_A": [3.935, 3.935, 3.935], "principal_strains_to_fit_the_film_percent": [1.8, 1.3], "atomic_planes": 5, "atoms_in_its_first_plane": {"Pt": 4}}, "on_switching": {"about": "The downward state is the upward one inverted. Each polarity has its own lowest interfaces, so these include any change in their bonding or registry, which a real electrode may not follow. The effective screening length is ε₀ times the barrier's change over the displacement field's, and is negative where that bonding outweighs the imperfect screening.", "either_electrode": {"electron_barrier_with_the_polarisation_pointing_away_less_towards_it_eV": {"r²SCAN+rVV10": -0.32, "PBEsol": -0.3, "LDA": -0.28, "RPBE": -0.3, "TASK": -0.34, "the_methods_agree_in_sign": "yes", "PBEsol_on_a_finer_k-mesh": -0.3, "r²SCAN+rVV10_with_spin": -0.32}, "r²SCAN+rVV10_effective_screening_length_A": -0.013}}, "polarised_upwards": {"outcome": "It stays polar, with 101% of the bulk's polarisation across its middle.", "between_the_outermost_cation_planes_A": 22.44, "barriers_at_the_bottom_and_top_eV": {"HSE06's edges on r²SCAN+rVV10's line-up": {"for_electrons": [2.22, 2.54], "for_holes": [2.02, 1.7]}, "r²SCAN+rVV10": {"for_electrons": [1.88, 2.2], "for_holes": [1.45, 1.13]}, "PBEsol": {"for_electrons": [1.56, 1.86], "for_holes": [1.28, 0.98]}, "LDA": {"for_electrons": [1.53, 1.81], "for_holes": [1.27, 0.98]}, "RPBE": {"for_electrons": [1.67, 1.96], "for_holes": [1.32, 1.02]}, "TASK": {"for_electrons": [2.37, 2.71], "for_holes": [1.6, 1.27]}, "PBEsol_on_a_finer_k-mesh": {"for_electrons": [1.55, 1.85], "for_holes": [1.29, 0.99]}, "r²SCAN+rVV10_with_spin": {"for_electrons": [1.88, 2.2], "for_holes": [1.46, 1.14]}}, "upward_field_in_the_film_MV_per_cm": {"r²SCAN+rVV10": 1.4, "PBEsol": 1.3, "LDA": 1.3, "RPBE": 1.3, "TASK": 1.5}, "r²SCAN+rVV10_in_the_middle": {"upward_polarisation_of_its_structure_at_no_field_uC_per_cm2": 107.8, "upward_displacement_field_uC_per_cm2": 108.5, "strain_across_the_film_percent": 0.2}, "r²SCAN+rVV10_cation_planes_from_the_bottom": {"height_A": [0.0, 2.51, 5.0, 7.48, 9.97, 12.45, 14.94, 17.42, 19.91, 22.44], "cations'_offset_above_their_layer's_anions_A": [0.44, 0.52, 0.51, 0.51, 0.51, 0.51, 0.51, 0.51, 0.51, 0.56], "that_offset_in_the_bulk_A": [0.5, 0.5, 0.5, 0.5, 0.5, 0.5, 0.5, 0.5, 0.5, 0.5], "states_at_the_Fermi_level_per_eV_and_cation": [0.022, 0.0027, 0.00034, 5.3e-05, 2e-05, 3.7e-05, 0.00034, 0.00082, 0.01, 0.017], "cations'_mean_Bader_charge_e": [2.23, 2.23, 2.23, 2.23, 2.23, 2.23, 2.23, 2.23, 2.23, 2.19]}, "r²SCAN+rVV10_interfaces": {"bottom": {"outermost_cations_to_the_electrode's_first_plane_A": 2.57, "that_plane's_buckling_A": 0.39, "outermost_non-metals'_heights_beyond_those_cations_A": {"N": [0.32, 0.5, 0.5]}, "contacts_from_the_film_to_the_electrode": [{"pair": "N–Pt", "per_nm2": 10.9, "shortest_and_mean_A": [2.09, 2.12]}, {"pair": "Sc–Pt", "per_nm2": 14.5, "shortest_and_mean_A": [2.66, 3.32]}, {"pair": "Al–Pt", "per_nm2": 21.7, "shortest_and_mean_A": [3.02, 3.05]}], "Bader_charge_of_the_electrode's_nearer_half_e_per_nm2": 0.65, "outermost_non-metals'_mean_Bader_charges_e": {"N": -1.82}, "search": "PET-MAD relaxed 192 structures, and DFT tried 4. In J/m² over the chosen one they had 0.00, 0.01, 0.24, 0.23 in r²SCAN+rVV10, roughly, and 0.00, 0.07, 0.19, 0.21 on PET-MAD."}, "top": {"outermost_cations_to_the_electrode's_first_plane_A": 2.42, "that_plane's_buckling_A": 0.07, "outermost_non-metals'_heights_beyond_those_cations_A": {"N": [-0.61, -0.61, -0.46]}, "contacts_from_the_film_to_the_electrode": [{"pair": "Al–Pt", "per_nm2": 7.2, "shortest_and_mean_A": [2.53, 2.54]}, {"pair": "Sc–Pt", "per_nm2": 14.5, "shortest_and_mean_A": [2.7, 3.13]}], "Bader_charge_of_the_electrode's_nearer_half_e_per_nm2": -5.28, "outermost_non-metals'_mean_Bader_charges_e": {"N": -2.18}, "search": "PET-MAD relaxed 192 structures, and DFT tried 4. In J/m² over the chosen one they had 0.00, 0.02, 0.01, 0.26 in r²SCAN+rVV10, roughly, and 0.00, 0.01, 0.03, 0.30 on PET-MAD."}}, "r²SCAN+rVV10_structure": {"formula": "N30Sc10Al20Pt20", "cell_A": [[5.636, 0.0, 0.0], [-2.818, 4.905, 0.0], [0.31, 1.692, 36.444]], "atoms_x_y_z_A": "Pt 2.92 3.25 -4.86; Pt 4.22 0.83 -4.86; Pt 1.48 0.91 -4.84; Pt 0.05 3.31 -4.79; Pt 0.04 0.03 -2.82; Pt -1.27 2.35 -2.52; Pt 1.55 2.60 -2.52; Pt 2.70 0.01 -2.43; N -0.97 1.87 -0.50; N 1.85 3.08 -0.50; N 2.20 0.02 -0.32; Sc 0.05 0.02 -0.16; Al 0.10 3.26 0.08; Al 2.92 1.69 0.08; N 0.18 3.15 1.96; N 2.99 1.80 1.96; N 5.59 0.02 2.07; Sc 2.02 0.02 2.47; Al -0.85 1.69 2.53; Al 1.96 3.26 2.53; N -0.93 1.79 4.42; N 1.89 3.16 4.42; N 2.11 0.02 4.62; Sc 0.03 0.02 4.96; Al 0.11 3.24 5.02; Al 2.93 1.71 5.02; N 0.19 3.14 6.90; N 3.01 1.81 6.90; N 5.59 0.02 7.12; Sc 2.05 0.02 7.42; Al -0.86 1.71 7.52; Al 1.96 3.24 7.52; N -0.93 1.81 9.39; N 1.88 3.14 9.39; N 2.12 0.02 9.58; Sc 0.03 0.02 9.90; Al 0.11 3.25 10.00; Al 2.93 1.70 10.00; N 0.18 3.15 11.88; N 3.00 1.80 11.88; N 5.58 0.02 12.06; Sc 2.03 0.02 12.40; Al -0.86 1.70 12.48; Al 1.96 3.25 12.48; N -0.94 1.80 14.36; N 1.88 3.15 14.36; N 2.11 0.02 14.56; Sc 0.02 0.02 14.89; Al 0.10 3.24 14.97; Al 2.92 1.71 14.97; N 0.18 3.14 16.84; N 3.00 1.81 16.84; N 5.58 0.02 17.05; Sc 2.04 0.02 17.35; Al -0.86 1.71 17.46; Al 1.95 3.24 17.46; N -0.94 1.81 19.34; N 1.88 3.14 19.34; N 2.12 0.02 19.50; Sc 0.03 0.02 19.83; Al 0.10 3.25 19.94; Al 2.92 1.69 19.94; N 0.17 3.15 21.83; N 2.98 1.79 21.83; N 5.56 0.02 21.98; Al 1.95 3.26 22.43; Al -0.87 1.69 22.44; Sc 2.02 0.02 22.45; Pt -1.11 2.54 24.83; Pt 0.30 0.11 24.84; Pt 1.73 2.57 24.85; Pt 3.14 0.10 24.91; Pt -1.09 4.18 27.14; Pt 0.31 1.71 27.14; Pt 3.13 1.72 27.16; Pt 1.74 4.17 27.17; Pt 0.33 3.36 29.37; Pt 3.17 3.36 29.38; Pt 4.57 0.89 29.39; Pt 1.76 0.92 29.40"}}, "run_times": ["r²SCAN+rVV10 relaxation of the film's bulk crystal in VASP (12 atoms): 1,844 s on 32 vCPUs (AMD EPYC).", "r²SCAN+rVV10, PBEsol, LDA, RPBE, TASK band edges of the film's bulk crystal in VASP (12 atoms): 82 s on 32 vCPUs (Intel Xeon).", "HSE06 band edges of the film's bulk crystal in VASP (12 atoms): 927 s on 32 vCPUs (AMD EPYC).", "r²SCAN+rVV10 Berry phases and PBEsol optical permittivity of the film's bulk crystal in VASP (12 atoms): 672 s on 32 vCPUs (AMD EPYC).", "r²SCAN+rVV10 relaxation of an electrode's bulk crystal in VASP (4 atoms): 309 s on 16 vCPUs (AMD EPYC).", "search for an interface's structure with the learned potential PET-MAD, 2 runs (44 atoms): 231 to 263 s each on 32 vCPUs (AMD EPYC, Intel Xeon).", "first relaxation of a capacitor with the learned potential PET-MAD, 8 runs (56 to 80 atoms): 19 to 23 s each on 8 vCPUs (AMD EPYC).", "r²SCAN+rVV10 relaxation of a capacitor in VASP, with steps from PET-MAD, 8 runs (56 to 80 atoms): 666 to 1,446 s each on 32 vCPUs (AMD EPYC, Intel Xeon).", "r²SCAN+rVV10 single point of a capacitor in VASP, with Bader charges by critic2 (80 atoms): 874 s on 32 vCPUs (AMD EPYC).", "PBEsol, LDA, RPBE single points of a capacitor in VASP (80 atoms): 740 s on 32 vCPUs (AMD EPYC).", "PBEsol single point of a capacitor in VASP (80 atoms): 620 s on 32 vCPUs (Intel Xeon).", "r²SCAN+rVV10 single point of a capacitor with spin in VASP (80 atoms): 1,423 s on 32 vCPUs (AMD EPYC).", "TASK single point of a capacitor in VASP (80 atoms): 559 s on 32 vCPUs (Intel Xeon).", "r²SCAN+rVV10 band edges and Berry phase of a crystal that repeats the film's middle in VASP (12 atoms): 95 s on 32 vCPUs (AMD EPYC)."]}